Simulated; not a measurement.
{"formula": "La5RuZn2", "space_group": "Pbam", "property": "Bader charges", "method": {"name": "r²SCAN, with Bader's analysis of the density", "program": "our DFT code", "known_error": "In our tests on over 100 crystals, our DFT code's and VASP's mean charges of an element differed by 0.01 e in the median, and by about 0.3 e at most, in perchlorates, where our DFT code's match a calculation with all the electrons."}, "notes": ["Sites are numbered by element in the order of the structure's list, and are given only where an element's atoms differ by 0.05 e or more.", "A Bader charge is not an oxidation state: in a salt it's usually smaller, and in an alloy it also counts how the atoms share the space.", "Our own script averages the atoms' charges, and gives any maximum of the density on a bond between two like atoms of a non-metal or metalloid to those atoms.", "Electrons between the atoms, as in an electride, count as an atom's unless the density has a maximum there."], "values": {"mean_charges_e": {"La": 0.98, "Ru": -2.0, "Zn": -1.46}, "charges_of_unlike_sites_e": {"La1": 0.87, "La2": 1.0, "La3": 1.02}, "mean_basin_volumes_Å3": {"La": 27.5, "Ru": 32.9, "Zn": 31.9}}, "structure": {"cell": {"a": 8.138, "b": 11.726, "c": 4.907}, "sites": [["La", "2a", 0, 0, 0], ["La", "4g", 0.1481, 0.3002, 0], ["La", "4h", 0.1786, 0.5849, 0.5], ["Ru", "2c", 0, 0.5, 0], ["Zn", "4h", 0.0647, 0.844, 0.5]], "relaxed_in": "r²SCAN", "starting_structure": "a calculated one from the Alexandria database"}, "ground_state": {"method": "r²SCAN", "program": "our DFT code", "energy_above_hull_meV_per_atom": 23, "magnetic_order": "none"}, "run_times": {"this_property": ["Our DFT code, r²SCAN single point with Bader charges (16 atoms, 180 k-points): 29 s on 16 vCPUs (AMD EPYC)."]}}